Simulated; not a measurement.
{"formula": "Eu7Cl2F12", "space_group": "P-6", "property": "orbital make-up of the electronic states", "method": {"name": "r²SCAN, with Löwdin's projections of the states", "program": "our DFT code", "known_error": "In our tests on 61 crystals, our DFT code and VASP agreed within 0.05 eV on a centre and 1 point on a share nine times in ten, but another choice of orbitals often changes a share by 10 to 60% of itself, and typically moves a centre by 0.1 eV, or by 0.3 for an early metal's d and 0.7 for a metal's p."}, "notes": ["Our DFT code projects the states on free atoms' orbitals, made orthogonal by Löwdin's method, and our own script averages over energy, so counts and shares are approximate.", "A shell's centre is the mean energy of the middle 80% of its filled states, over all its element's atoms, and its marks are the means around their 10% and 90% points. Its count includes its share of the bonds, so a formally empty shell has one too.", "What a shell has below the lowest energy that is counted, as in the 2s bands of N, O and F, is left out, so its count can be short.", "Energies are from the valence-band top, and states are counted down to −12 eV. A shell may have gaps between its marks, so its centre is a mean and needn't be a level. Weight in a distant band can pull a mark far out, and the centre too.", "The shares of the highest filled and the lowest empty state are means over any states that are degenerate with them. Those within 0.3 eV can differ, since a flatter band nearby can outweigh that state.", "The d shell of Eu is wide enough to take in part of the neighbours' states, so its weight in the filled states can be too high.", "These states are calculated without spin–orbit coupling, which would split Eu 4f.", "The remaining notes are on the crystal's structure and ground state.", "r²SCAN can make the volume of a compound of divalent Eu 5% too small.", "r²SCAN puts europium's filled 4f states too high, so the real gap may be much wider than r²SCAN's.", "r²SCAN can choose the wrong magnetic order, or give one to a crystal that really has none."], "caution": "Some of these results are doubtful; see the notes after them.", "structure": {"cell": {"a": 9.98, "c": 3.894}, "sites": [["Eu", "1a", 0, 0, 0], ["Eu", "3j", 0.4104, 0.1119, 0], ["Eu", "3k", 0.1148, 0.7119, 0.5], ["Cl", "1c", "1/3", "2/3", 0], ["Cl", "1f", "2/3", "1/3", 0.5], ["F", "3j", 0.1192, 0.2762, 0], ["F", "3j", 0.4303, 0.3688, 0], ["F", "3k", 0.0479, 0.4353, 0.5], ["F", "3k", 0.2153, 0.1203, 0.5]], "relaxed_in": "r²SCAN", "starting_structure": "a calculated one from the Materials Project"}, "values": {"filled_shells": {"Eu 5d": {"electrons_per_atom": 0.7, "centre_eV": -7.92, "lower_mark_eV": -8.7, "upper_mark_eV": -5.0}, "Eu 4f": {"electrons_per_atom": 7.0, "centre_eV": -0.24, "lower_mark_eV": -0.4, "upper_mark_eV": 0.0}, "Cl 3p": {"electrons_per_atom": 5.4, "centre_eV": -6.46, "lower_mark_eV": -7.7, "upper_mark_eV": -6.1}, "F 2p": {"electrons_per_atom": 5.5, "centre_eV": -7.72, "lower_mark_eV": -8.6, "upper_mark_eV": -7.0}}, "shares_within_0.3_eV_of_the_valence_band_top_percent": {"Eu 4f": 99, "F 2p": 1}, "shares_within_0.3_eV_of_the_conduction_band_bottom_percent": {"Eu 5d": 46, "Eu 4f": 9, "F 2p": 2, "the rest": 43}, "shares_of_the_highest_filled_state_percent": {"Eu 4f": 98, "F 2p": 1, "Eu 5d": 1}, "shares_of_the_lowest_empty_state_percent": {"Eu 5d": 36, "Eu 4f": 10, "F 2p": 1, "the rest": 53}, "other_spins_edge_below_the_valence_band_top_eV": 5.96, "other_spins_edge_above_the_conduction_band_bottom_eV": 0.49, "top_and_bottom_have_opposite_spins": false}, "ground_state": {"method": "r²SCAN", "program": "our DFT code", "energy_above_hull_meV_per_atom": 0, "magnetic_order": "ferromagnetic", "kind_of_order_is_decided_in_this_method": false}, "notes_on_the_results": {"notes": ["The rest of the states lies in shells that aren't named, such as most elements' outer s, or in no orbital, as between the atoms. At the conduction-band bottom it is so large that the named shells are a poor description. Most metals' empty p shells aren't projected on, so their neighbours' counts and shares take in part of that weight.", "The remaining notes are on the crystal's structure and ground state.", "The magnetic order is undecided, since the lowest states are too close to rank with confidence.", "The gap depends on the order: in r²SCAN and on the same k-points, another state, with a net moment of 7.0 μB per formula unit, has a gap that is 0.14 eV wider."]}, "run_times": {"this_property": ["Our DFT code, r²SCAN single point with density of states (21 atoms, 128 k-points, 686-point k-mesh for the density of states, spin-polarised): 2.1 min on 16 vCPUs (AMD EPYC)."]}}